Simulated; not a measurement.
{"formula": "MgCu2Al5", "space_group": "Immm", "property": "Bader charges", "method": {"name": "r²SCAN, with Bader's analysis of the density", "program": "our DFT code", "known_error": "In our tests on over 100 crystals, our DFT code's and VASP's mean charges of an element differed by 0.01 e in the median, and by about 0.3 e at most, in perchlorates, where our DFT code's match a calculation with all the electrons."}, "notes": ["Sites are numbered by element in the order of the structure's list, and are given only where an element's atoms differ by 0.05 e or more.", "A Bader charge is not an oxidation state: in a salt it's usually smaller, and in an alloy it also counts how the atoms share the space.", "Our own script averages the atoms' charges, and gives any maximum of the density on a bond between two like atoms of a non-metal or metalloid to those atoms.", "Electrons between the atoms, as in an electride, count as an atom's unless the density has a maximum there."], "caution": "The crystal's structure or ground state is in some doubt; see the notes after the results.", "structure": {"cell": {"a": 3.037, "b": 8.024, "c": 10.118}, "sites": [["Mg", "2a", 0, 0, 0], ["Cu", "4j", 0.5, 0, 0.2445], ["Al", "2d", 0.5, 0, 0.5], ["Al", "8l", 0, 0.2181, 0.3609]], "relaxed_in": "r²SCAN", "starting_structure": "a calculated one from the Alexandria database"}, "values": {"mean_charges_e": {"Mg": 1.57, "Cu": -2.18, "Al": 0.56}, "charges_of_unlike_sites_e": {"Al1": 0.44, "Al2": 0.59}, "mean_basin_volumes_Å3": {"Mg": 6.4, "Cu": 23.8, "Al": 13.9}}, "ground_state": {"method": "r²SCAN", "program": "our DFT code", "energy_above_hull_meV_per_atom": 85, "magnetic_order": "none"}, "notes_on_the_results": {"notes": ["The remaining notes are on the crystal's structure and ground state.", "Started from a learned potential's guess instead, DFT relaxes the crystal into another form, with space group Immm and 16.30 Å³ per atom, which is 20 meV per atom lower, and which the energy above the hull doesn't count."]}, "run_times": {"this_property": ["Our DFT code, r²SCAN single point with Bader charges (8 atoms, 768 k-points): 24 s on 4 vCPUs (AMD EPYC)."]}}